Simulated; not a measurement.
{"formula": "Ti4Co2Al5", "space_group": "P2/m", "property": "electric field gradients and quadrupole couplings", "method": {"name": "r²SCAN", "program": "dft", "known_error": "In our tests on 74 crystals, none a known magnet or with a U, 83 quadrupole couplings lay typically 10% from the measured ones, but small ones can be far off, and in four salts with nearly degenerate d orbitals Fe's Mössbauer splittings were mostly 1.6 to 3 times too large."}, "notes": ["The gradients are for atoms at rest. Vzz is the tensor's principal value of largest size. A coupling is the size of eQVzz/h, for the isotope's tabulated quadrupole moment Q (Stone, IAEA, INDC(NDS)-0833, 2021). A site's number counts its element's sites in the structure's order.", "The gradients are those of the magnetic state, whose order, uneven filling of the orbitals or slight distortion can give a site a gradient or an asymmetry that the structure's symmetry forbids. Where it makes a site's atoms differ, the largest is given. An NQR line leaves out the hyperfine field of that order, which would split it.", "The remaining notes are on the crystal's structure and ground state.", "r²SCAN puts the magnetic metals Cr, Fe and Co too low in energy beside many of their compounds, so one that has been made can seem unstable, most of all where that element is among its competing phases.", "r²SCAN can give a metal moments that are too large, or that the real one lacks, and can choose the wrong order."], "caution": "Some of these results are doubtful; see the notes after them.", "values": {"sites": {"Ti1": {"Vzz_1e21_V_per_m2": -2.32, "asymmetry": 0.9, "isotope": "49Ti", "quadrupole_coupling_size_MHz": 13.8, "highest_NQR_line_MHz": 2.71}, "Ti2": {"Vzz_1e21_V_per_m2": -3.3, "asymmetry": 0.89, "isotope": "49Ti", "quadrupole_coupling_size_MHz": 19.7, "highest_NQR_line_MHz": 3.86}, "Co": {"Vzz_1e21_V_per_m2": 7.16, "asymmetry": 0.24, "isotope": "59Co", "quadrupole_coupling_size_MHz": 72.7, "highest_NQR_line_MHz": 15.5}, "Al1": {"Vzz_1e21_V_per_m2": -3.22, "asymmetry": 0.22, "Vzz_axis": "at 57° to its shortest bond (to Al)", "isotope": "27Al", "quadrupole_coupling_size_MHz": 11.4, "highest_NQR_line_MHz": 3.39}, "Al2": {"Vzz_1e21_V_per_m2": -2.21, "asymmetry": 0.01, "Vzz_axis": "at 13° to its shortest bond (to Co)", "isotope": "27Al", "quadrupole_coupling_size_MHz": 7.84, "highest_NQR_line_MHz": 2.35}, "Al3": {"Vzz_1e21_V_per_m2": -2.27, "asymmetry": 0.04, "Vzz_axis": "towards a neighbouring Co", "isotope": "27Al", "quadrupole_coupling_size_MHz": 8.03, "highest_NQR_line_MHz": 2.41}}}, "structure": {"cell": {"a": 6.807, "b": 2.952, "c": 8.4, "beta": 94.61}, "sites": [["Ti", "2m", 0.2851, 0, 0.562], ["Ti", "2m", 0.3175, 0, 0.1434], ["Co", "2n", 0.4221, 0.5, 0.3602], ["Al", "1b", 0, 0.5, 0], ["Al", "2n", 0.0425, 0.5, 0.3279], ["Al", "2n", 0.3364, 0.5, 0.8557]], "relaxed_in": "r²SCAN", "starting_structure": "a calculated one from the Open Quantum Materials Database"}, "ground_state": {"method": "r²SCAN", "program": "dft", "energy_above_hull_meV_per_atom": 106, "magnetic_order": "antiferromagnetic"}, "notes_on_the_results": {"notes": ["By Löwdin's projections, Al1's p orbital along the axis of Vzz holds 0.93 electrons, and the two across it 0.71 each on average; Al2's p orbital along the axis of Vzz holds 0.94 electrons, and the two across it 0.76 each on average; Al3's p orbital along the axis of Vzz holds 0.92 electrons, and the two across it 0.77 each on average. These counts move charge from anions to cations, so they compare only between sites with like neighbours, and to about 0.03 electron. In our tests such counts followed large changes of a gradient, but not always those of about 10%.", "At Ti1, Ti2 and Co, a coarser mesh of k-points may change the gradient by up to a quarter, or by 0.04 × 10²¹ V/m² where it is small.", "Where the asymmetry is near 1, Vzz's sign and axis say little."]}, "run_times": {"this_property": ["r²SCAN single point with electric field gradients, 2 runs (22 atoms, spin-polarised): 40 s (270 k-points) and 2.0 min (528 k-points) on 16 vCPUs (AMD EPYC).", "r²SCAN single point (22 atoms, 288 k-points, spin-polarised): 2.4 min on 16 vCPUs (Intel Xeon).", "Together these used 81 vCPU-minutes."]}}